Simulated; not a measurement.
{"formula": "HgCdTeSe", "space_group": "R3m", "property": "point defect", "of": {"defect": "interstitial H"}, "method": {"name": "HSE06 supercell at one k-point, with the atoms held where r²SCAN+rVV10 left them after a search in PBEsol, and corrected for its size", "program": "VASP 6.6.1, with our DFT code for the band gap and the permittivities, and pydefect 0.10.1 for the correction", "known_error": "Hydrogen's levels were 0.09 eV from measured ones on average in eight semiconductors; those tests had no host whose gap r²SCAN closes."}, "notes": ["Charges from +1 to −1 were calculated, in a supercell of 48 atoms whose images lie 11.8 Å apart. There, at one mean-value k-point, away from Γ, VASP relaxed eleven defect structures with PBEsol, and then, with r²SCAN+rVV10, the best at each charge that the defect held. A relaxation stops, often at its first step in the second functional, once it is predicted to gain under 4 meV more in the first or 8 meV in the second, and that gain is counted. One that runs out of steps may have up to 50 meV left. The size correction (after Kumagai and Oba) uses a static permittivity of 13.4 to 15.1 by axis, from our DFT code's perturbation theory with r²SCAN. That functional gives this crystal next to no gap, so the permittivity is a rough one, from a coarse k-mesh that avoids the points of high symmetry.", "A shallow level's depth isn't the hybrid's own, since the model takes its mass and permittivity from the study in r²SCAN."], "caution": "Some of these results are doubtful; see the notes after them.", "values": {"host_band_gap_eV": 0.4, "stable_charges": [1, 0], "transition_levels": [{"charges": "+1/0", "above_valence_band_eV": 0.4, "below_conduction_band_eV": 0.0, "kind": "shallow donor"}]}, "structure": {"cell": {"a": 4.474, "c": 21.856}, "sites": [["Hg", "3a", 0, 0, 0], ["Cd", "3a", 0, 0, 0.4892], ["Te", "3a", 0, 0, 0.6189], ["Se", "3a", 0, 0, 0.122]], "relaxed_in": "r²SCAN+rVV10", "starting_structure": "a calculated one from the Alexandria database"}, "ground_state": {"method": "r²SCAN+rVV10", "program": "our DFT code", "energy_above_hull_meV_per_atom": 41, "magnetic_order": "none"}, "notes_on_the_results": {"notes": ["VASP then ran HSE06 on two of the defect's structures and on the perfect cell, with the atoms held. Those are the states that were stable in r²SCAN or might become so, and the hybrid hasn't tested any other charge. The valence-band top is the perfect cell's highest level, moved by r²SCAN's step from its k-point to the true top, and the gap of 0.4 eV is HSE06's by our DFT code. Spin–orbit coupling is left out, and may narrow that gap by up to a few tenths of an eV.", "As the Fermi level rises through the gap, the defect's charge goes from +1 to 0. (+1/0) is shallow: no deeper state of its electron was found, and a hydrogen-like model with a calculated band mass of 0.064 free-electron masses binds it by under 0.01 eV. No negative state was found to be stable in the gap.", "Counting from the valence-band top, the study from r²SCAN+rVV10's energies, in the same gap, has (+1/0) shallow, under 0.01 eV from the conduction-band bottom by a hydrogen-like model.", "At a charge of +1, it has 1 Se at 1.50 Å, and one Hg atom has moved 0.9 Å away from it.", "In HSE06 some of the charge is in a band at a charge of 0, so that state is left out.", "These further numbers aren't settled. A state at a charge of 0 isn't counted, since some of the charge is in a band. If it is counted, then by HSE06's own states, at +1 and 0, (+1/0) lies 0.94 eV inside the conduction band. The energy of so spread an electron depends on the cell. At its one k-point, the perfect crystal's lowest empty level lies 1.11 eV above the conduction-band bottom, and the electron gains up to 0.09 eV by exchange with itself.", "Only its likeliest places were calculated, so a lower one may have been missed. With so narrow a gap in r²SCAN the bands are far from parabolic, so the band mass is rough, and so is a shallow level's depth. Only the nearest neighbours are listed, so longer bonds may be left out.", "In r²SCAN+rVV10 the crystal's bands meet or nearly do, so its step to the valence-band top is rough.", "The remaining notes are on the crystal's structure and ground state.", "The ground state's bands, in r²SCAN+rVV10, touch or overlap only slightly, and that functional can close a real gap."]}, "run_times": {"this_property": ["Our DFT code, r²SCAN single point, 2 runs (4 atoms): 7 s (108 k-points) and 29 s (1,728 k-points) on 4 vCPUs (AMD EPYC).", "Our DFT code, r²SCAN single point with band energies, 2 runs (4 atoms, 392 k-points): 11 s (bands at 3 k-points) and 26 s (bands at 180 k-points) on 4 vCPUs (AMD EPYC).", "Our DFT code, r²SCAN single point with band energies (4 atoms, 392 k-points, bands at 663 k-points): 16 s on 16 vCPUs (AMD EPYC).", "Our DFT code, HSE06 single point (4 atoms, 108 k-points): 21 s on 16 vCPUs (AMD EPYC).", "Our DFT code, HSE06 single point with band energies (4 atoms, 108 k-points, bands at 3 k-points): 17 s on 16 vCPUs (Intel Xeon 6975P-C).", "Our DFT code, r²SCAN single point with band energies (4 atoms, 196 k-points, bands at 4 k-points): 5 s on 4 vCPUs (Intel Xeon 6975P-C).", "Our DFT code, r²SCAN DFPT permittivity and Born charges with their ground state (4 atoms, 64 k-points): 6.3 min on 4 vCPUs (Intel Xeon Platinum 8124M).", "Our DFT code, r²SCAN DFPT Γ-point phonons with their ground state (4 atoms, 64 k-points): 31 s on one H100 GPU.", "pydefect, finite-size charge corrections, 12 runs: 1 to 3 s each on 4 vCPUs (AMD EPYC), summing to 26 s.", "Its runs, timed or not, include those on the perfect crystal, and the semilocal search for the defect's structures."]}}